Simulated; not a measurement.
{"formula": "ZrCo2Zn", "space_group": "P4/mmm", "property": "optical response and colour of a metal", "method": {"name": "r²SCAN", "program": "dft", "known_error": "In our tests on 21 metals, its reflectance near 633 nm missed the measured one by 4 percentage points in the median, but by 19 to 28 in copper, TiN and AuAl₂, and in an earlier test by 38 in VN."}, "notes": ["The spectrum is that of independent particles, without local fields or spin–orbit coupling. The free electrons' damping isn't calculated, but taken as 0.1 eV. The transitions between bands are smeared by 0.1 eV, and their lifetimes, which would smooth peaks and dips, are left out.", "A reflectance is a flat surface's at normal incidence, and the colour is that of its mirror reflection in daylight. They and ε are means over polarisations. The film is free-standing and has that mean ε, and the sunlight is AM1.5G. The sphere is far smaller than the wavelength, and a value for a range is a mean over photon energy.", "These are the figures of the magnetic order that is given, and can change much with that order. The plasma energy and colour can be far off if the moments are false.", "The lowest plasmon is taken as the first energy at which ε₁ rises through zero with an ε₂ under 2, or under 5 if that zero is sharp. The strongest peak of energy loss can lie far higher. Over 8 eV ε₁ often grazes zero, so the plasmon can be many eV wide, and another zero could have counted. Its energy hasn't been tested against measurement.", "The remaining notes are on the crystal's structure and ground state.", "r²SCAN puts the magnetic metals Cr, Fe and Co too low in energy beside many of their compounds, so one that has been made can seem unstable, most of all where that element is among its competing phases.", "r²SCAN can give a metal moments that are too large, or that the real one lacks, and can choose the wrong order."], "caution": "The crystal's structure or ground state is in some doubt; see the notes after the results.", "structure": {"cell": {"a": 4.121, "c": 3.248}, "sites": [["Zr", "1a", 0, 0, 0], ["Co", "2e", 0, 0.5, 0.5], ["Zn", "1c", 0.5, 0.5, 0]], "relaxed_in": "r²SCAN", "starting_structure": "a calculated one from the Open Quantum Materials Database"}, "values": {"unscreened_plasma_energy_of_free_electrons_eV": 1.44, "least_unscreened_plasma_energy_over_polarisations_eV": 1.37, "polarisation_of_plasmon_and_onset": "none, as they are those of the mean ε", "lowest_plasmon_eV": 15.35, "interband_onset_eV": null, "reflectance_percent": {"450 nm": 54, "550 nm": 55, "633 nm": 55, "650 nm": 55}, "permittivity_at_633_nm": {"ε1": 7.2, "ε2": 27}, "interband_ε2": {"0.5 eV": 56, "0.75 eV": 61, "1 eV": 46, "1.25 eV": 32, "1.5 eV": 29, "2 eV": 27, "3 eV": 20, "5 eV": 9.8}, "colour_CIELAB": {"L*": 79, "a*": 0, "b*": 1, "C*": 1}, "sunlight_absorbed_by_an_opaque_piece_percent": 43, "daylight_through_a_10_nm_film_percent": 17, "width_of_hyperbolic_range_eV": 0.0, "absorption_of_a_small_sphere_in_water_um2_per_um3": {"400 to 700 nm": 11, "700 to 1350 nm": 4.0}, "mean_interband_ε2_from_800_to_2500_nm": 46}, "ground_state": {"method": "r²SCAN", "program": "dft", "energy_above_hull_meV_per_atom": 126, "magnetic_order": "antiferromagnetic"}, "notes_on_the_results": {"notes": ["The free electrons' plasma energy is 1.44 eV (1.5 across c and 1.4 along c). The mean ε₁ first rises through zero at 0.13 eV, but with an ε₂ of 68 that is too damped to count as a plasmon. The lowest zero that is sharp, or has little loss, is the plasmon at 15.35 eV.", "Up to 8 eV, the mean ε₂ of the transitions between bands has a local peak of 61 at 0.8 eV. It is already over 1 at 0.3 eV, the lowest energy that is looked at, so no onset is given. A clear window, in which it stays under 1 just above the plasmon, is looked for only where the plasmon lies under 5 eV.", "At 633 nm, depending on the polarisation, it reflects 54% across c and 58% along c, a contrast of 4 points.", "The absorption of a small sphere of it in water has no strong, clear peak between 0.5 and 5 eV, but rises to 52 μm² per μm³ by 5 eV. The sphere's plasmon needs ε₁ near −3.5 and a small ε₂.", "From 3.10 eV to 3.47 eV, ε₁ is negative for one polarisation and positive for another, and that is the widest of several such stretches. But to count as hyperbolic it has to be larger in size than ε₂ in both, and no such range is 0.05 eV wide. Within that stretch it comes nearest at 3.28 eV, where ε is 2.8 + 16i across c and −4.5 + 23i along c.", "The remaining notes are on the crystal's structure and ground state.", "Another structure of this formula, one from the Materials Project in space group Fm-3m, lies 92 meV per atom below the crystal."]}, "run_times": {"this_property": ["r²SCAN single point with independent-particle optics (8 atoms, 810 k-points, 405-point k-mesh for the optics, 124 bands, k·p interpolation between the k-points, spin-polarised): 2.8 min on 4 vCPUs (Intel Xeon)."]}}